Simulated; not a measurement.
{"formula": "Ca2Mg2Zn", "space_group": "R-3m", "property": "electric field gradients and quadrupole couplings", "method": {"name": "r²SCAN", "program": "dft", "known_error": "In our tests on 74 crystals, 83 quadrupole couplings of various elements lay typically 10% from the measured ones, and within 25% four times in five, though small ones can be far off."}, "notes": ["The gradients are for atoms at rest. Vzz is the tensor's principal value of largest size. A coupling is the size of eQVzz/h, for the isotope's tabulated quadrupole moment Q (Stone, IAEA, INDC(NDS)-0833, 2021)."], "caution": "Some of these results are doubtful; see the notes after them.", "values": {"sites": {"Ca": {"Vzz_1e21_V_per_m2": 0.97, "asymmetry": 0.0, "isotope": "43Ca", "quadrupole_coupling_size_MHz": 0.961, "highest_NQR_line_MHz": 0.206}, "Mg": {"Vzz_1e21_V_per_m2": 0.23, "asymmetry": 0.0, "isotope": "25Mg", "quadrupole_coupling_size_MHz": 1.13, "highest_NQR_line_MHz": 0.338}, "Zn": {"Vzz_1e21_V_per_m2": -0.37, "asymmetry": 0.0, "Vzz_axis": "along c (towards a neighbouring Mg)", "isotope": "67Zn", "quadrupole_coupling_size_MHz": 1.08, "highest_NQR_line_MHz": 0.324}}}, "structure": {"cell": {"a": 5.322, "c": 16.459}, "sites": [["Ca", "6c", 0, 0, 0.3895], ["Mg", "6c", 0, 0, 0.1684], ["Zn", "3a", 0, 0, 0]], "relaxed_in": "r²SCAN", "starting_structure": "a calculated one from the Alexandria database"}, "ground_state": {"method": "r²SCAN", "program": "dft", "energy_above_hull_meV_per_atom": 67, "magnetic_order": "none"}, "notes_on_the_results": {"notes": ["At Zn, a coarser mesh of k-points changes the gradient by 6%.", "At Ca and Mg, a coarser mesh of k-points may change the gradient by up to a quarter, or by 0.04 × 10²¹ V/m² where it is small."]}, "run_times": {"this_property": ["r²SCAN single point with electric field gradients (5 atoms, 3,125 k-points): 5 s on 16 vCPUs (AMD EPYC).", "r²SCAN single point with electric field gradients (5 atoms, 1,600 k-points): 19 s on 4 vCPUs (Intel Xeon).", "Together these used 2.6 vCPU-minutes."]}}